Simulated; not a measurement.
{"formula": "RbTlGe2Cl6", "space_group": "C2/c", "property": "orbital make-up of the electronic states", "method": {"name": "r²SCAN+rVV10, with Löwdin's projections of the states", "program": "our DFT code", "known_error": "In our tests on 61 crystals, our DFT code and VASP agreed within 0.05 eV on a centre and 1 point on a share nine times in ten, but another choice of orbitals often changes a share by 10 to 60% of itself, and typically moves a centre by 0.1 eV, or by 0.3 for an early metal's d and 0.7 for a metal's p."}, "notes": ["Our DFT code projects the states on free atoms' orbitals, made orthogonal by Löwdin's method, and our own script averages over energy, so counts and shares are approximate.", "A shell's centre is the mean energy of the middle 80% of its filled states, over all its element's atoms, and its marks are the means around their 10% and 90% points. Its count includes its share of the bonds, so a formally empty shell has one too.", "Energies are from the valence-band top, and states are counted down to −17 eV. A shell may have gaps between its marks, so its centre is a mean and needn't be a level. Weight in a distant band can pull a mark far out, and the centre too.", "The shares of the highest filled and the lowest empty state are means over any states that are degenerate with them. Those within 0.3 eV can differ, since a flatter band nearby can outweigh that state.", "The rest of the states lies in shells that aren't named, such as most elements' outer s, or in no orbital, as between the atoms. Most metals' empty p shells aren't projected on, so their neighbours' counts and shares take in part of that weight.", "These states are calculated without spin–orbit coupling, which would split Rb 4p and Tl 6p.", "The remaining notes are on the crystal's structure and ground state.", "Without spin–orbit coupling, the gap in r²SCAN+rVV10 of a halide of Tl or Pb is typically about 10% too narrow.", "With spin–orbit coupling a gap in r²SCAN+rVV10 is usually too narrow, so it needn't be nearer the real one than the gap without."], "caution": "The crystal's structure or ground state is in some doubt; see the notes after the results.", "structure": {"cell": {"a": 12.477, "b": 12.115, "c": 9.44, "beta": 122.4}, "sites": [["Rb", "4e", 0, 0.1382, 0.25], ["Tl", "4e", 0, 0.7105, 0.25], ["Ge", "8f", 0.1749, 0.4016, 0.1851], ["Cl", "8f", 0.1057, 0.0842, 0.6688], ["Cl", "8f", 0.1686, 0.3802, 0.4227], ["Cl", "8f", 0.1873, 0.2121, 0.1304]], "relaxed_in": "r²SCAN+rVV10", "starting_structure": "a calculated one from the Alexandria database"}, "values": {"filled_shells": {"Rb 4p": {"electrons_per_atom": 6.0, "centre_eV": -9.04, "lower_mark_eV": -9.1, "upper_mark_eV": -9.0}, "Tl 6s": {"electrons_per_atom": 1.9, "centre_eV": -3.42, "lower_mark_eV": -4.6, "upper_mark_eV": -1.0}, "Tl 6p": {"electrons_per_atom": 0.7, "centre_eV": null, "lower_mark_eV": null, "upper_mark_eV": -1.0}, "Ge 4s": {"electrons_per_atom": 1.8, "centre_eV": -5.24, "lower_mark_eV": -10.9, "upper_mark_eV": -0.1}, "Ge 4p": {"electrons_per_atom": 1.7, "centre_eV": null, "lower_mark_eV": null, "upper_mark_eV": -0.2}, "Cl 3p": {"electrons_per_atom": 5.4, "centre_eV": -2.11, "lower_mark_eV": -4.2, "upper_mark_eV": -0.8}}, "shares_within_0.3_eV_of_the_valence_band_top_percent": {"Cl 3p": 56, "Ge 4s": 24, "Ge 4p": 17, "Tl 6p": 1, "Tl 6s": 1, "the rest": 1}, "shares_within_0.3_eV_of_the_conduction_band_bottom_percent": {"Ge 4p": 39, "Tl 6p": 36, "Cl 3p": 12, "Ge 4s": 2, "Tl 6s": 1, "the rest": 10}, "shares_of_the_highest_filled_state_percent": {"Cl 3p": 60, "Ge 4s": 26, "Ge 4p": 13, "Tl 6s": 1, "the rest": 1}, "shares_of_the_lowest_empty_state_percent": {"Ge 4p": 41, "Tl 6p": 37, "Cl 3p": 11, "Tl 6s": 1, "Ge 4s": 1, "the rest": 10}}, "ground_state": {"method": "r²SCAN+rVV10", "program": "our DFT code", "energy_above_hull_meV_per_atom": 41, "magnetic_order": "none"}, "notes_on_the_results": {"notes": ["Part of Tl 6p lies far down, among the s bands, which pull its lower mark down to −14.8 eV, and can pull its centre too, which comes out at −4.47 eV, so neither is given as a value.", "Part of Ge 4p lies far down, among the s bands, which pull its lower mark down to −14.5 eV, and can pull its centre too, which comes out at −4.02 eV, so neither is given as a value.", "The highest energy at which Rb 4p holds most of the states is −8.99 eV, and the next band begins 1.85 eV above that.", "The remaining notes are on the crystal's structure and ground state.", "The crystal's relaxation moved far from the starting structure."]}, "run_times": {"this_property": ["Our DFT code, r²SCAN+rVV10 single point with density of states (20 atoms, 4×4×4 k-mesh, 7×7×7 k-mesh for the density of states): 61 s on 16 vCPUs (Intel Xeon)."]}}